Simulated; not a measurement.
{"formula": "YFeCo3B", "space_group": "P6/mmm", "property": "magnetic ground state among collinear orders", "method": {"name": "r²SCAN", "program": "dft", "known_error": "On metals of V to Ni other than oxides and halides in our tests, it told rightly whether a magnet has a net moment or is an antiferromagnet in 82 of 96, made strong magnets' net moments 14% too large on average, and gave moments to 13 of 22 that have no magnetic order."}, "notes": ["The moments are spins alone, and a site's is that within a sphere whose radius is about 0.4 of its atom's shortest bond.", "A label such as Y1 counts that element's sites, in the structure's order.", "r²SCAN puts the magnetic metals Cr, Fe and Co too low in energy beside many of their compounds, so one that has been made can seem unstable, most of all where that element is among its competing phases.", "r²SCAN can give a metal moments that are too large, or that the real one lacks, and can choose the wrong order."], "caution": "Some of these results are doubtful; see the notes after them.", "values": {"magnetic_order": "antiferromagnetic", "kind_of_order_is_decided_in_this_method": true, "net_moment_μB_per_formula_unit": 0.0, "site_moments_μB": {"Y1": [0.24, -0.24], "Fe": [2.94, -2.94], "Co": [1.41, -1.41]}, "list_of_orders": [{"order": "the ground state's order (spins opposed in none of the Co–Fe pairs at 2.43 Å and all of the Co–Co pairs at 2.88 Å)", "energy_meV_per_magnetic_atom": -7.7}, {"order": "spins opposed in none of the Co–Fe pairs at 2.43 Å and half of the Co–Co pairs at 2.88 Å", "energy_meV_per_magnetic_atom": -0.5}, {"order": "parallel spins (1.1 μB on Co)", "energy_meV_per_magnetic_atom": 0}]}, "measured": ["Measured: saturation moment per atom 0.717 μB."], "structure": {"cell": {"a": 5.062, "c": 6.803}, "sites": [["Y", "1a", 0, 0, 0], ["Y", "1b", 0, 0, 0.5], ["Fe", "2c", "1/3", "2/3", 0], ["Co", "6i", 0.5, 0, 0.287], ["B", "2d", "1/3", "2/3", 0.5]], "relaxed_in": "r²SCAN", "starting_structure": "a calculated one from the Materials Project"}, "ground_state": {"method": "r²SCAN", "program": "dft", "energy_above_hull_meV_per_atom": 74}, "notes_on_the_results": {"notes": ["By their coarse meshes of k-points, the list's energies can be several meV off.", "Spins are parallel out to 2.53 Å, and opposed in all of the Co–Co pairs at 2.90 Å and in none of the Fe–Fe pairs at 2.92 Å. The spins form (001) layers 1.9 to 2.9 Å apart, three up and three down.", "This is the lowest state found from 29 collinear starts. The list's distances and energies, per Fe or Co atom, are from rougher runs with fewer k-points, on the structure relaxed from parallel spins. With the two compared states relaxed and with the full k-points, this state lies 7.7 meV per Fe or Co atom below parallel spins. The list leaves out further states, from +70 up."]}}